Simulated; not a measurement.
{"formula": "Sr3Zn2Sn3", "space_group": "Cmcm", "property": "relaxed structure and formation energy", "method": {"name": "r²SCAN", "program": "dft", "known_error": "On alloys and other crystals with few anions or none in our tests, it missed measured formation enthalpies by 0.05 eV per atom and volumes by 1.5% on average. Its competing phases and elements may have used any of our builds. Put on one zero, their energies agreed within 0.13 meV per atom in nine of ten, but about one magnetic run in fifty ended in another state."}, "notes": ["The values with spin–orbit coupling rest on a further run, with no atom moved. All the others leave it out.", "The hull is built from a list of measured and predicted phases of these elements, in the same method. Most of those were relaxed by a learned potential and then loosely by DFT, which in a few left the potential's cell as it was.", "The states at the Fermi level are averaged over about 0.1 eV.", "A label such as Sr1 counts that element's sites, in the structure's order.", "The formation energy is relative to fcc Sr (ferromagnetic in r²SCAN, unlike the real metal; the moments lower that metal by about 8 meV per Sr atom), hcp Zn and grey Sn.", "Our list of phases has no other structure of this formula, so none was compared.", "r²SCAN puts grey tin, the reference for Sn, about 0.1 eV per atom too far below white tin, the metal (against the real difference in Mehl et al., arXiv:2010.07168). So a metal's formation energy can be about 0.1 eV too high for each Sn atom, as our fit to measured intermetallics also finds, with a wide scatter. That changes its energy above the hull only where elemental Sn is a competing phase."], "values": {"formation_energy_eV_per_atom": -0.615, "energy_above_hull_meV_per_atom": 49, "cohesive_energy_eV_per_atom": 2.88, "band_gap_eV": 0.0, "states_at_fermi_level_per_eV_per_atom": 0.08, "unenhanced_sommerfeld_coefficient_mJ_per_K2_per_mol_of_atoms": 0.19, "density_g_per_cm3": 5.48, "volume_Å3_per_atom": 28.41, "magnetic_order": "none", "formation_energy_with_spin_orbit_eV_per_atom": -0.616, "band_gap_with_spin_orbit_eV": 0.0, "states_at_fermi_level_with_spin_orbit_per_eV_per_atom": 0.08, "dimensions_of_bonding": 3, "is_polar": false, "nearest_neighbours_Å": {"Zn–Sn": 2.8, "Sr–Zn": 3.35, "Sr–Sn": 3.36}, "neighbours": {"Sr1": "5 Sn (2 at 3.36, 2 at 3.44 and 1 at 3.48 Å), 4 Zn at 3.61 Å and 6 Sr (2 at 3.93 and 4 at 4.20 Å)", "Sr2": "4 Zn (2 at 3.35, 1 at 3.50 and 1 at 3.56 Å), 7 Sn at 3.39 to 3.66 Å and 4 Sr (1 at 3.93, 1 at 4.09 and 2 at 4.20 Å)", "Zn": "4 Sn (1 at 2.80, 2 at 2.85 and 1 at 2.88 Å) and 6 Sr at 3.35 to 3.61 Å", "Sn1": "2 Zn at 2.80 Å (123° apart) and 7 Sr (2 at 3.36, 4 at 3.47 and 1 at 3.48 Å)", "Sn2": "3 Zn (2 at 2.85 and 1 at 2.88 Å), 1 Sn at 2.98 Å and 6 Sr at 3.39 to 3.66 Å"}, "lowest_mixture_of_other_formulas": [{"formula": "SrZnSn", "space_group": "P6_3/mmc", "share_of_atoms": 0.75, "formation_energy_eV_per_atom": -0.62, "structure_is_from": "the Materials Project"}, {"formula": "SrSn", "space_group": "Cmcm", "share_of_atoms": 0.25, "formation_energy_eV_per_atom": -0.795, "structure_is_from": "the Materials Project"}], "energy_above_that_mixture_meV_per_atom": 49}, "structure": {"cell": {"a": 4.926, "b": 11.524, "c": 16.013}, "sites": [["Sr", "4c", 0, 0.1284, 0.25], ["Sr", "8f", 0, 0.4074, 0.109], ["Zn", "8f", 0, 0.2891, 0.5962], ["Sn", "4c", 0, 0.8265, 0.25], ["Sn", "8f", 0, 0.1192, 0.0356]], "relaxed_in": "r²SCAN", "before_relaxation": {"source": "a guess, made by putting other elements into a known structure and scaling its cell", "space_group": "Cmcm", "cell": {"a": 4.983, "b": 11.567, "c": 16.155}, "sites": [["Sr", "4c", 0, 0.1348, 0.25], ["Sr", "8f", 0, 0.4055, 0.1086], ["Zn", "8f", 0, 0.299, 0.6034], ["Sn", "4c", 0, 0.8435, 0.25], ["Sn", "8f", 0, 0.1157, 0.0339]]}}, "notes_on_the_results": {"notes": ["DFT reaches this structure both by itself and after a learned potential has taken the relaxation's first steps. No distortion of lower symmetry was looked for, except any that an order of spins or orbitals brings, so the crystal may be unstable against one.", "No moments survive from a start with parallel spins.", "It has no gap, as the valence and conduction bands overlap, by at least 0.42 eV.", "With spin–orbit coupling it has no gap, as the valence and conduction bands overlap by at least 0.42 eV. Without it there is none, as they overlap by at least 0.42 eV. The two overlaps come from different k-points, so a change in them needn't all be the coupling's."]}, "run_times": {"relaxation_and_ground_state": ["The learned potential PET-MAD, first guess at the structure, which DFT may not use (16 atoms): 20 s on 4 vCPUs (AMD EPYC).", "r²SCAN single point, 3 runs (16 atoms): from 26 s (96 k-points, light settings) to 40 s (24 k-points, spin-polarised) on 4 vCPUs (Intel Xeon), summing to 98 s.", "r²SCAN single point, 2 runs (16 atoms): 16 s (96 k-points, spin-polarised, light settings) and 19 s (240 k-points) on 16 vCPUs (Intel Xeon).", "r²SCAN relaxation, 2 runs (16 atoms): 8 s (40 k-points, 5 steps) and 24 s (96 k-points, 7 steps) on 16 vCPUs.", "r²SCAN single point with band energies, 3 runs (16 atoms, 120 k-points): from 11 s (bands at 14 k-points) to 32 s (bands at 112 k-points) on 16 vCPUs (Intel Xeon), summing to 57 s.", "r²SCAN single point with density of states (16 atoms, 54 k-points, 432-point k-mesh for the density of states): 28 s on 16 vCPUs (Intel Xeon).", "r²SCAN+SOC single point with density of states (16 atoms, 54 k-points, 432-point k-mesh for the density of states): 5.1 min on 16 vCPUs (AMD EPYC).", "r²SCAN+SOC single point with band energies (16 atoms, 54 k-points, bands at 12 k-points): 44 s on 16 vCPUs (Intel Xeon).", "Together these used 2.4 vCPU-hours."]}}